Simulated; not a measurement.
{"film": "amorphous Ga–Zn oxide (Ga:Zn = 5:1)", "defect": "one added H", "method": "Plane-wave PAW DFT in VASP 6.6.1, with the potentials In_d, Ga_d_GW, Zn, O and H, at 450 eV, in a periodic amorphous cell of about 72 metal atoms, made self-consistent at the one k-point (¼, ¼, ¼). Each run begins with a rough one in PBEsol, which in a charged cell gives a BRMIX warning, as it starts from neutral atoms. Every run is a single point at a structure that r²SCAN relaxed in our DFT code, in a cell that a learned potential had quenched. A defect's structure is a minimum from a search about one site. It needn't be the lowest there, nor its charge the stable one. The cell has one defect for about 100 O, and a uniform background cancels any charge. Its O are matched to the perfect film's by the least movement, which also names any vacant site, and a distance from the defect is from the nearest of that site and its H. r²SCAN and LAK are meta-GGAs, and HSE06 is a screened hybrid. A quadrupole coupling, as NMR sees it, is C_Q = eQV_zz/h, where V_zz is the largest principal value in size of the electric field gradient at the nucleus, with the atoms at rest and no spin. η is that tensor's asymmetry, from 0 to 1, and near 1 the sign of C_Q means little. Q is 2.85783 for ²H, −25.58 for ¹⁷O, 772 for ¹¹⁵In, 107 for ⁷¹Ga and 122 for ⁶⁷Zn, in mb (Pyykkö, Mol. Phys. 116, 1328, 2018), the last good to 8%. The cores are frozen, so their polarisation is left out. The atoms described are any H, any hydroxyl's O, the nearest metal to any H on metal and, where electrons are trapped, the nearby metal or pair of metals whose spheres gain most s electrons in r²SCAN. Beside an H, those must also match the metals that hold the electrons in our DFT code. If that leaves no O or no metal, the most changed one is added, which is that within 4 Å whose 1s level the defect moves most, up or down. In, Ga and Zn count as bonded to O within 2.65, 2.35 and 2.5 Å, and to H within 2.45, 2.2 and 2.25, and H to O within 1.3.", "film's_making": "The film is modelled by 8 cubic, periodic and stoichiometric cells of 174 atoms, with no surface and no hydrogen of their own. A learned potential cooled each from a melt, at 10 K/ps from 1,900 to 700 K, at no pressure. r²SCAN relaxed the cells to zero pressure, though a cube keeps a shear stress of about 1 GPa, and aged them: it put a vacancy (neutral, and +2) or a proton at each O, or a hydride beside each metal atom, relaxed, undid that and relaxed again, and kept any form that was over 0.04 eV lower with no O–O or metal–metal bond. A wider search can still find lower ones. A sputtered or ALD film isn't made so, and its structure may differ.", "known_errors": "Against PySCF's r²SCAN with all electrons in 11 small molecules, the gradients at In, Ga and Zn were on average 10 to 12% too small with the usual potentials, and 2 to 4% with semicore ones, which free the next s and p shells. With either they were about 4% too small at O, and 3% too large at H. In four cells of amorphous InGaZnO₄, semicore potentials raised In's by 10%, Ga's by 9% and Zn's by 4%. No value here is corrected for that. In five defects' cells with the usual potentials, a cutoff of 600 eV or four k-points moved an element's in r²SCAN by under 1% on average. No larger cell was tried, and no second code has repeated a film.", "lab_check": "Against seven measured couplings of Zn, Ga and O in crystalline oxides and hydroxides, r²SCAN's median miss was 20%, which misses our bar of 15%, LAK's 20% and HSE06's 18%. r²SCAN's were 20 to 26% too small at three Ga, 43% at the one Zn, and up to 17% too large at three O. With semicore potentials, which we tried afterwards, its median miss was 18%. We found none at In or H, or in a film.", "series": "Quadrupole couplings: added H atoms in amorphous Ga–Zn oxide (Ga:Zn = 5:1)", "cell": {"name": "cell 7, site 167", "atoms_with_no_defect": "Ga60 Zn12 O102", "side_Å": 12.86, "film's_density_g/cm³": 5.2}, "charge": "+1", "hydrogen_is": "a hydroxyl", "atoms_within_4_Å_of_the_defect_or_described_below,_by_their_numbers_in_this_cell,_xyz_in_Å": "H 174: 0.00 0.00 0.00; O 143: -0.31 -0.52 -0.75; O 163: 1.78 -0.63 1.51; Ga 42: 1.09 -1.14 -1.88; Ga 25: -2.13 -0.26 -1.24; O 118: -1.17 -1.16 1.94; O 89: 1.84 1.89 -0.19; O 169: -2.49 1.23 -0.26; Ga 27: 0.53 -1.88 2.02; O 80: 2.73 -0.88 -1.11; Zn 60: -2.53 0.60 1.68; Zn 71: 2.35 1.33 1.81; Ga 10: 3.18 0.89 -0.86; O 77: 0.89 -0.10 -3.39; O 170: 0.52 -2.83 -2.05; O 160: -1.81 0.28 -3.06; O 138: 0.80 -3.37 0.94; Zn 68: -0.48 -3.66 -0.51; Ga 57: 3.40 -1.30 0.82; Ga 49: -0.45 1.56 -3.37; Ga 58: -2.53 -2.32 1.53; O 117: 1.06 2.55 2.56; O 95: -1.78 2.36 2.33; O 167: -3.58 -0.95 0.93; Ga 19: 1.49 3.47 -1.09; O 87: -2.26 -3.23 -0.04", "nuclei": [{"nucleus": "²H of atom 174", "is": "a hydroxyl's H", "neighbours_(and_how_many_O_each_metal_has)": "nearest O at 0.969 and 2.42 Å; its O has Ga at 1.90 Å (4 O), Ga at 1.90 Å (4 O)", "C_Q_MHz": {"r²SCAN": 0.284, "LAK": 0.284, "HSE06": 0.285}, "η": {"r²SCAN": 0.09, "LAK": 0.09, "HSE06": 0.09}}, {"nucleus": "¹⁷O of atom 143", "is": "a hydroxyl's O", "neighbours_(and_how_many_O_each_metal_has)": "Ga at 1.90 Å (4 O), Ga at 1.90 Å (4 O); H at 0.969 Å", "from_the_defect_Å": 0.97, "in_the_perfect_film": "Ga at 1.81 Å (4 O), Ga at 1.83 Å (4 O), Zn at 2.27 Å (5 O)", "moved_from_there_Å": 0.47, "in_the_perfect_film_in_r²SCAN": {"C_Q_MHz": -4.65, "η": 0.92}, "C_Q_MHz": {"r²SCAN": 7.59, "LAK": 7.41, "HSE06": 7.73}, "η": {"r²SCAN": 0.69, "LAK": 0.78, "HSE06": 0.66}}, {"nucleus": "⁷¹Ga of atom 25", "is": "the most changed metal within 4 Å", "neighbours": "O at 1.81, 1.83, 1.90 and 1.93 Å; nearest metal Ga at 2.74 Å", "from_the_defect_Å": 2.48, "in_the_perfect_film": "O at 1.81, 1.84, 1.86 and 1.95 Å; nearest metal Ga at 2.75 Å", "moved_from_there_Å": 0.15, "in_the_perfect_film_in_r²SCAN": {"C_Q_MHz": 28.3, "η": 0.05}, "C_Q_MHz": {"r²SCAN": -28.3, "LAK": -28.5, "HSE06": -29.5}, "η": {"r²SCAN": 0.62, "LAK": 0.62, "HSE06": 0.6}}], "other_atoms_within_4_Å": {"columns": "the atom (and its neighbours), its distance from the defect in Å, C_Q in MHz in the perfect film in r²SCAN, the same here in r²SCAN, LAK and HSE06, and η here in r²SCAN", "rows": ["O 163 (Ga2Zn) 2.42 6.35 5.72 5.43 5.84 0.20", "Ga 42 (4 O) 2.46 -9.5 19.6 19.8 20.3 0.43", "O 118 (Ga2Zn) 2.55 5.73 5.56 5.28 5.69 0.10", "O 89 (Ga2Zn) 2.65 4.62 4.17 3.82 4.36 0.58", "O 169 (Ga2Zn) 2.79 5.30 5.41 4.98 5.63 0.49", "Ga 27 (4 O) 2.81 -13.0 -7.4 -7.3 -7.6 0.50", "O 80 (Ga3) 3.08 5.16 5.14 4.87 5.28 0.34", "Zn 60 (5 O) 3.09 25.4 31.2 31.9 31.2 0.22", "Zn 71 (5 O) 3.25 16.2 19.4 20.0 19.6 0.86", "Ga 10 (4 O) 3.42 21.4 20.7 20.7 21.4 0.10", "O 77 (Ga3) 3.50 6.56 6.45 6.00 6.66 0.16", "O 170 (Ga2Zn) 3.53 4.89 5.16 4.76 5.37 0.65", "O 160 (Ga3) 3.56 6.32 6.26 5.89 6.43 0.60", "O 138 (Ga2Zn) 3.59 5.43 5.70 5.33 5.90 0.40", "Zn 68 (4 O, was 5 O) 3.73 -25.3 22.0 22.4 22.4 0.68", "Ga 57 (5 O) 3.73 -22.4 -22.9 -23.2 -23.9 0.95", "Ga 49 (5 O) 3.74 -20.4 -21.4 -21.7 -22.2 0.47", "Ga 58 (4 O) 3.76 -11.1 9.6 9.7 9.9 0.88", "O 117 (Ga2Zn) 3.76 6.84 6.96 6.56 7.12 0.26", "O 95 (Ga2Zn) 3.77 6.02 6.01 5.65 6.16 0.72", "O 167 (Ga2Zn) 3.82 3.95 3.67 3.44 3.82 0.65", "Ga 19 (5 O) 3.93 22.5 20.0 20.1 20.7 0.61", "O 87 (Ga2Zn) 3.94 6.65 6.58 6.23 6.70 0.24"]}, "run_times": ["r²SCAN ground state, with core levels and field gradients, in VASP, 2 runs (174 to 175 atoms): 584 to 826 s each on 16 vCPUs (AMD EPYC).", "LAK ground state, with core levels and field gradients, in VASP (175 atoms): 452 s on 16 vCPUs (Intel Xeon).", "HSE06 ground state, with core levels and field gradients, in VASP (175 atoms): 4,330 s on 16 vCPUs (Intel Xeon)."]}